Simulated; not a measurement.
{"formula": "La3Cd2Sb3O14", "space_group": "R-3m", "property": "spin–orbit splittings at the band edges", "method": {"name": "r²SCAN with spin–orbit coupling", "program": "dft", "known_error": "In our tests on 11 semiconductors with no atom heavier than tellurium, r²SCAN's split-off energies were typically 5% under the measured ones (in Carrier and Wei, arXiv:cond-mat/0403409), while its gaps are usually too narrow, and its spin splittings have had only one test against measurement (Sakano et al., arXiv:1205.3005)."}, "notes": ["The bands, and so the gap, were made self-consistent with spin–orbit coupling, with no atom moved.", "The crystal has an inversion, which with time reversal keeps every level twofold, so no band's spins are split.", "The remaining notes are on the crystal's structure and ground state.", "The gap in r²SCAN is typically 20 to 30% too narrow, by our tests."], "values": {"r²SCAN_gap_without_the_coupling_eV": 2.74, "r²SCAN_gap_with_the_coupling_eV": 2.73, "valence_top_at": "Γ", "conduction_bottom_at": "Γ", "valence_spin_splitting_meV": 0, "valence_spin_splitting_coefficient_α_eV_Å": 0, "conduction_spin_splitting_meV": 0, "conduction_spin_splitting_coefficient_α_eV_Å": 0}, "structure": {"cell": {"a": 7.631, "c": 17.996}, "sites": [["La", "9d", 0.5, 0, 0.5], ["Cd", "3a", 0, 0, 0], ["Cd", "3b", 0, 0, 0.5], ["Sb", "9e", 0.5, 0, 0], ["O", "6c", 0, 0, 0.1178], ["O", "18h", 0.1303, 0.8697, 0.6824], ["O", "18h", 0.1531, 0.8469, 0.441]], "relaxed_in": "r²SCAN", "starting_structure": "a guess, made by putting other elements into another crystal's structure, and relaxing or resizing it with learned potentials"}, "ground_state": {"method": "r²SCAN", "program": "dft", "energy_above_hull_meV_per_atom": 0, "magnetic_order": "none"}, "notes_on_the_results": {"notes": ["Without the coupling, neither edge is a threefold level that lies clear of the other bands, so no split-off energy is given."]}, "run_times": {"this_property": ["r²SCAN+SOC single point with band energies (22 atoms, 3×3×3 k-mesh, with a search for the band edges over many further k-points): 14 s on 16 vCPUs (Intel Xeon)."]}}